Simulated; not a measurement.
{"formula": "BaCaPt2Sn2", "space_group": "P-3m1", "property": "Mössbauer parameters", "of": {"nucleus": "119Sn"}, "method": {"name": "r²SCAN", "program": "dft", "known_error": "In our tests its isomer shifts missed 27 measured ones by 0.12 mm/s on average, and its splittings were typically a quarter off, and too large for tin(II)."}, "notes": ["The parameters are for atoms at rest. Velocities are for the γ ray of 23.87 keV. The splitting has the sign of eQVzz, for the excited level's tabulated quadrupole moment Q of −132 mb (Stone, IAEA, INDC(NDS)-0833, 2021).", "The isomer shift is against CaSnO₃ or SnO₂, from the density at the nucleus by a straight line that is fitted to the measured shifts of 27 sites. How well it ranks similar crystals hasn't been tested.", "Spin–orbit coupling is left out, which can move the gradients at and beside Pt and Sn. In our tests it moved some heavy elements' by next to nothing, and Bi's in Bi₂Se₃ by over half."], "values": {"sites": {"Sn": {"isomer_shift_mm_per_s": 1.9, "quadrupole_splitting_mm_per_s": -1.58, "Vzz_1e21_V_per_m2": 19.1, "asymmetry": 0, "Vzz_axis": "along c (towards a neighbouring Pt)"}}}, "structure": {"cell": {"a": 4.737, "c": 7.97}, "sites": [["Ba", "1a", 0, 0, 0], ["Ca", "1b", 0, 0, 0.5], ["Pt", "2d", "1/3", "2/3", 0.3153], ["Sn", "2d", "1/3", "2/3", 0.6911]], "relaxed_in": "r²SCAN", "starting_structure": "a calculated one from the Alexandria database"}, "ground_state": {"method": "r²SCAN", "program": "dft", "energy_above_hull_meV_per_atom": 70, "magnetic_order": "none"}, "notes_on_the_results": {"notes": ["By Löwdin's projections, Sn's valence shell holds 1.42 s and 2.91 p electrons, of which the p orbital along the axis of Vzz holds 0.86 electrons, and the two across it 1.02 each on average. These counts move charge from anions to cations, so they compare only between sites with like neighbours, and to about 0.03 electron. In our tests an imbalance of under 0.2 electron followed the gradient poorly. In a few test crystals an s electron was worth about +3.6 mm/s of shift, and a p electron −0.4."]}, "run_times": {"this_property": ["r²SCAN single point with electric field gradients (6 atoms, 3,087 k-points): 17 s on 16 vCPUs (AMD EPYC).", "r²SCAN single point with electric field gradients (6 atoms, 1,536 k-points): 20 s on 4 vCPUs (AMD EPYC).", "r²SCAN single point (6 atoms, 648 k-points): 19 s on 4 vCPUs (Intel Xeon).", "Together these used 7.1 vCPU-minutes."]}}